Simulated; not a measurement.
{"formula": "Ca3AsN", "space_group": "Pm-3m", "property": "Seebeck coefficient against doping and temperature", "of": {"carriers": "holes"}, "method": {"name": "Boltzmann equation at a constant relaxation time, on r²SCAN's bands with spin–orbit coupling", "program": "The DFT code and BoltzTraP2 26.3.1", "known_error": "In our only tests with gaps over 1 eV in r²SCAN, on three oxides and TiCoSb, whose gaps reach 2.2 eV, it fell short of all 14 measured coefficients, typically by a third."}, "notes": ["BoltzTraP2 interpolated the bands from 56 k-points that symmetry leaves distinct, and misses further points near the edges by about 1 meV.", "Each mass is that of one parabolic band with as many holes and the same conductivity or Seebeck coefficient.", "While one sign of carrier conducts, the coefficient depends on how the relaxation time changes with energy, and not on its length. The second set of values has scattering in proportion to the density of states, which in doped crystals missed measurements by more, nearly always falling short, and sometimes had the wrong sign.", "Doping only moves the Fermi level in the static crystal's bands, which is crude at 10²¹ per cm³. Phonon drag and polarons are left out, and whether the crystal can be so doped or so heated isn't calculated.", "The remaining notes are on the crystal's structure and ground state.", "A real form can lie above another if it is made at high pressure or temperature. DFT can also misrank two forms, as r²SCAN puts rutile above anatase, and hcp Co above bcc."], "caution": "Some of these results are doubtful; see the notes after them.", "values": {"net_doping_per_cm3": [1e+18, 1e+19, 1e+20, 1e+21], "seebeck_coefficient_microvolt_per_K": {"300 K": [409, 220, 89, 30], "600 K": [525, 330, 164, 59], "900 K": [582, 401, 219, 87]}, "seebeck_coefficient_with_scattering_by_density_of_states_microvolt_per_K": {"300 K": [345, 159, 34, 6], "600 K": [443, 249, 87, 15], "900 K": [493, 311, 134, 27]}, "conductivity_over_relaxation_time_1e18_per_ohm_m_s": {"300 K": [0.074, 0.71, 5.9, 42], "600 K": [0.062, 0.61, 5.5, 41], "900 K": [0.056, 0.54, 5.1, 39]}, "undoped_seebeck_coefficient_microvolt_per_K": {"600 K": -48, "900 K": -49}, "undoped_seebeck_coefficient_with_scattering_by_density_of_states_microvolt_per_K": {"600 K": 26, "900 K": -46}, "undoped_conductivity_over_relaxation_time_1e18_per_ohm_m_s": {"600 K": 0.0002, "900 K": 0.011}, "undoped_carriers_of_each_sign_per_cm3": {"600 K": 1600000000000000.0, "900 K": 9.3e+16}, "fermi_level_below_the_valence_band_top_eV": {"300 K": [-0.06, 0.01, 0.12, 0.4], "600 K": [-0.18, -0.06, 0.1, 0.39], "900 K": [-0.33, -0.15, 0.05, 0.37]}, "conductivity_mass_in_electron_masses": {"300 K": [0.38, 0.4, 0.48, 0.68], "600 K": [0.45, 0.46, 0.51, 0.69], "900 K": [0.52, 0.52, 0.55, 0.72]}, "seebeck_mass_in_electron_masses": {"300 K": [0.52, 0.53, 0.68, 0.99], "600 K": [0.64, 0.65, 0.75, 1.0], "900 K": [0.75, 0.76, 0.81, 1.0]}, "highest_power_factor_over_relaxation_time_1e10_W_per_m_K2_s": {"300 K": 5.1, "600 K": 17, "900 K": 31}, "doping_at_that_power_factor_per_cm3": {"300 K": 2e+20, "600 K": 3e+20, "900 K": 5e+20}, "seebeck_coefficient_at_that_power_factor_microvolt_per_K": {"300 K": 66, "600 K": 105, "900 K": 124}, "with_a_coefficient_of_at_least_100_microvolt_per_K": {"highest_power_factor_over_relaxation_time_1e10_W_per_m_K2_s": {"300 K": 4.5}, "doping_at_that_power_factor_per_cm3": {"300 K": 7e+19}, "seebeck_coefficient_at_that_power_factor_microvolt_per_K": {"300 K": 100}}, "gap_of_these_bands_eV": 1.04}, "structure": {"cell": {"a": 4.738}, "sites": [["Ca", "3c", 0, 0.5, 0.5], ["As", "1a", 0, 0, 0], ["N", "1b", 0.5, 0.5, 0.5]], "relaxed_in": "r²SCAN", "starting_structure": "a calculated one from the Materials Project"}, "ground_state": {"method": "r²SCAN", "program": "dft", "energy_above_hull_meV_per_atom": 6, "magnetic_order": "none"}, "notes_on_the_results": {"notes": ["The undoped crystal's own electrons and holes change the coefficient by 10 μV/K or more up to 10¹⁸ per cm³ at 900 K, and the second set's often at heavier doping and lower temperature too. Those values hang on the gap, and on giving electrons and holes the same relaxation time. r²SCAN usually makes a gap too narrow. HSE06 gives these bands a gap of 1.44 eV.", "The bands have a gap of 1.04 eV, against a gap of 1.08 eV without spin–orbit coupling.", "Within 0.3 eV of their top, the valence bands have maxima at Γ (one valley, shared by 2 bands) and at Γ (one valley, 0.12 eV lower).", "The undoped values hang on the gap, and the coefficient above all on the assumption that electrons and holes have the same relaxation time. At 600 K the two sets disagree even in its sign, so the bands alone don't settle it. At 600 and 900 K they hold only for a perfect crystal, since a real one's defects can outnumber so few carriers. At 300 K the gap is too wide for the sums to give them.", "The highest power factor is sought among the dopings of 10¹⁷ to 10²¹ per cm³ that give the coefficient the carriers' own sign, and leave the Fermi level within 0.5 eV of the gap. At 300 K its coefficient is under 100 μV/K in size, so the carriers' own conduction of heat would leave a poor thermoelectric.", "The remaining notes are on the crystal's structure and ground state.", "The crystal lies 6 meV per atom above another structure of this formula, a measured one (COD 1005009) in space group Pnma.", "At its size, the gap in r²SCAN is typically 20 to 40% too narrow, by our tests, and can be under half the real one."]}, "run_times": {"this_property": ["r²SCAN+SOC single point with band energies, 3 runs (5 atoms, 5×5×5 k-mesh): from 10 s (bands at 17 k-points) to 12 s (bands at 31 k-points) on 4 vCPUs (AMD EPYC), summing to 34 s.", "BoltzTraP2, band interpolation and Boltzmann transport (5 atoms, 9 bands, 56 irreducible k-points): 4 s on 4 vCPUs (AMD EPYC).", "BoltzTraP2, band interpolation and search for valleys (5 atoms, 9 bands, 56 irreducible k-points): 3 s on 4 vCPUs (AMD EPYC).", "Together these used 2.7 vCPU-minutes."]}}